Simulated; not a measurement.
{"formula": "Zn2GaAl9", "space_group": "P4/mmm", "property": "orbital make-up of the electronic states", "method": {"name": "r²SCAN, with Löwdin's projections of the states", "program": "our DFT code", "known_error": "In our tests on 61 crystals, our DFT code and VASP agreed within 0.05 eV on a centre and 1 point on a share nine times in ten, but another choice of orbitals often changes a share by 10 to 60% of itself, and typically moves a centre by 0.1 eV, or by 0.3 for an early metal's d and 0.7 for a metal's p."}, "notes": ["Our DFT code projects the states on free atoms' orbitals, made orthogonal by Löwdin's method, and our own script averages over energy, so counts and shares are approximate.", "A shell's centre is the mean energy of the middle 80% of its filled states, over all its element's atoms, and its marks are the means around their 10% and 90% points. Its count includes its share of the bonds, so a formally empty shell has one too.", "In our tests against measurement (in arXiv:1505.05245 and arXiv:2007.11150), r²SCAN put the d states of Zn and Cd 1.6 to 3.2 eV too high.", "Energies are from the Fermi level, and states are counted down to −17 eV. A shell may have gaps between its marks, so its centre is a mean and needn't be a level. Weight in a distant band can pull a mark far out, and the centre too.", "Densities of states are of both spins, and are converged to about 5%, except beside narrow peaks and in dips. Those at the Fermi level are averaged over about 0.1 eV, so beside a steep edge they take in its tail.", "The rest of the states lies in shells that aren't named, such as most elements' outer s, or in no orbital, as between the atoms. Most metals' empty p shells aren't projected on, so their neighbours' counts and shares take in part of that weight."], "values": {"filled_shells": {"Zn 3d": {"electrons_per_atom": 9.9, "centre_eV": -7.95, "lower_mark_eV": -8.2, "upper_mark_eV": -7.5}, "Ga 4s": {"electrons_per_atom": 1.1, "centre_eV": -5.89, "lower_mark_eV": -10.7, "upper_mark_eV": -1.1}, "Ga 4p": {"electrons_per_atom": 2.2, "centre_eV": -4.41, "lower_mark_eV": -9.1, "upper_mark_eV": -0.8}, "Al 3p": {"electrons_per_atom": 2.2, "centre_eV": -4.61, "lower_mark_eV": -9.2, "upper_mark_eV": -0.9}}, "states_at_the_fermi_level_per_eV_per_atom": 0.32, "mean_states_per_eV_per_atom_in_ranges_from_the_fermi_level": {"−1.5 to 0 eV": 0.33, "−0.3 to 0 eV": 0.33, "0 to 0.3 eV": 0.34, "0 to 1.5 eV": 0.37}, "shares_at_the_fermi_level_percent": {"Al 3p": 53, "Ga 4p": 7, "Ga 4s": 2, "Zn 3d": 1, "the rest": 37}, "states_at_the_fermi_level_per_eV_per_atom_of_its_element": {"Zn 3d": 0.018, "Ga 4s": 0.087, "Ga 4p": 0.25, "Al 3p": 0.23}}, "structure": {"cell": {"a": 3.986, "c": 11.911}, "sites": [["Zn", "2g", 0, 0, 0.3334], ["Ga", "1a", 0, 0, 0], ["Al", "1c", 0.5, 0.5, 0], ["Al", "2e", 0, 0.5, 0.5], ["Al", "2h", 0.5, 0.5, 0.3342], ["Al", "4i", 0, 0.5, 0.1693]], "relaxed_in": "r²SCAN", "starting_structure": "a calculated one from the Alexandria database"}, "ground_state": {"method": "r²SCAN", "program": "our DFT code", "energy_above_hull_meV_per_atom": 46, "magnetic_order": "none"}, "notes_on_the_results": {"notes": ["Within 1.5 eV of the Fermi level the density of states, per eV and atom and averaged over about 0.1 eV, is highest (0.40) at +0.85 eV. Within 1.5 eV of the Fermi level it is lowest (0.31) at the lower end of that range."]}, "run_times": {"this_property": ["Our DFT code, r²SCAN single point with density of states (12 atoms, 243 k-points, 1,734-point k-mesh for the density of states): 11 s on 16 vCPUs (AMD EPYC)."]}}